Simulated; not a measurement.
{"formula": "Ba4AlBi4", "space_group": "P4_2/nmc", "property": "orbital make-up of the electronic states", "method": {"name": "r²SCAN+rVV10, with Löwdin's projections of the states", "program": "our DFT code", "known_error": "In our tests on 61 crystals, our DFT code and VASP agreed within 0.05 eV on a centre and 1 point on a share nine times in ten, but another choice of orbitals often changes a share by 10 to 60% of itself, and typically moves a centre by 0.1 eV, or by 0.3 for an early metal's d and 0.7 for a metal's p."}, "notes": ["Our DFT code projects the states on free atoms' orbitals, made orthogonal by Löwdin's method, and our own script averages over energy, so counts and shares are approximate.", "A shell's centre is the mean energy of the middle 80% of its filled states, over all its element's atoms, and its marks are the means around their 10% and 90% points. Its count includes its share of the bonds, so a formally empty shell has one too.", "Energies are from the Fermi level, and states are counted down to −17 eV. A shell may have gaps between its marks, so its centre is a mean and needn't be a level. Weight in a distant band can pull a mark far out, and the centre too.", "Densities of states are of both spins, and are converged to about 5%, except beside narrow peaks and in dips. Those at the Fermi level are averaged over about 0.1 eV, so beside a steep edge they take in its tail.", "The rest of the states lies in shells that aren't named, such as most elements' outer s, or in no orbital, as between the atoms. Most metals' empty p shells aren't projected on, so their neighbours' counts and shares take in part of that weight.", "The empty d shell of Ba is projected on for the shares, and not for the counts.", "The d shell of Ba is wide enough to take in part of the neighbours' states, so its weight at the Fermi level can be too high.", "These states are calculated without spin–orbit coupling, which would split Ba 5p and Bi 6p."], "caution": "The crystal's structure or ground state is in some doubt; see the notes after the results.", "values": {"filled_shells": {"Ba 5p": {"electrons_per_atom": 6.0, "centre_eV": -13.41, "lower_mark_eV": -13.6, "upper_mark_eV": -13.1}, "Al 3p": {"electrons_per_atom": 2.1, "centre_eV": null, "lower_mark_eV": null, "upper_mark_eV": -1.4}, "Bi 6s": {"electrons_per_atom": 1.8, "centre_eV": -9.84, "lower_mark_eV": -10.5, "upper_mark_eV": -8.6}, "Bi 6p": {"electrons_per_atom": 4.5, "centre_eV": -1.09, "lower_mark_eV": -2.9, "upper_mark_eV": -0.2}}, "states_at_the_fermi_level_per_eV_per_atom": 0.6, "mean_states_per_eV_per_atom_in_ranges_from_the_fermi_level": {"−1.5 to 0 eV": 1.11, "−0.3 to 0 eV": 0.96, "0 to 0.3 eV": 0.36, "0 to 1.5 eV": 0.16}, "shares_at_the_fermi_level_percent": {"Bi 6p": 79, "Ba 5d": 17, "the rest": 3}, "states_at_the_fermi_level_per_eV_per_atom_of_its_element": {"Ba 5d": 0.23, "Al 3p": 0.011, "Bi 6s": 0.005, "Bi 6p": 1.06}}, "structure": {"origin_choice": 2, "cell": {"a": 10.108, "c": 7.29}, "sites": [["Ba", "8g", 0.25, 0.0142, 0.5524], ["Al", "2a", 0.75, 0.25, 0.75], ["Bi", "8g", 0.25, 0.5168, 0.0444]], "relaxed_in": "r²SCAN+rVV10", "starting_structure": "a calculated one from the Alexandria database"}, "ground_state": {"method": "r²SCAN+rVV10", "program": "our DFT code", "energy_above_hull_meV_per_atom": 43, "magnetic_order": "none"}, "notes_on_the_results": {"notes": ["Part of Al 3p lies far down, among the s bands, which pull its lower mark down to −10.7 eV, and can pull its centre too, which comes out at −3.81 eV, so neither is given as a value.", "Within 1.5 eV of the Fermi level the density of states, per eV and atom and averaged over about 0.1 eV, is highest (1.52) at −0.35 eV. It stays above half of that from −1.48 to −0.08 eV. Unaveraged, it is under 0.002, as in a gap or a very light band, from about +0.38 to +0.73 eV.", "The remaining notes are on the crystal's structure and ground state.", "Spin–orbit coupling takes the ground state's density of states at the Fermi level from 0.60 to 0.43 per eV per atom. So large a change may come from a sharp peak, and is then unreliable."]}, "run_times": {"this_property": ["Our DFT code, r²SCAN+rVV10 single point with density of states, 2 runs (18 atoms, 80 k-points, 441-point k-mesh for the density of states): 57 to 65 s each on 16 vCPUs (AMD EPYC).", "Of these, the runs added for the analysis of the shells (methods run: r²SCAN+rVV10) used 17 vCPU-minutes.", "Of these, the runs added for the analysis of the Fermi level (methods run: r²SCAN+rVV10) used 15 vCPU-minutes.", "A calculation may also rest on runs that weren't added for it."]}}